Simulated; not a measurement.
{"formula": "MgHgNiF6", "space_group": "P-31c", "property": "refractive index and optical absorption", "method": {"name": "r²SCAN+U by independent particles, moved to HSE06's gap, without excitons, local fields, phonons or spin–orbit coupling", "program": "dft", "known_error": "We have no test on magnets, and in our tests on 54 other crystals with direct gaps over 1.2 eV, it missed the refractive index measured below the gap by 3% on average."}, "notes": ["In a magnet one shift for all transitions is crude, and those within an ion's own shell, which colour many such crystals, are missing. If p, d or f levels of Hg form a band edge, spin–orbit coupling mixes them, which can brighten a weak or forbidden transition, though not one that parity forbids, and can shrink the spread between polarisations.", "The onsets share the error of HSE06's gap. In our tests on 44 magnetic insulators of 3d metals, HSE06 missed the measured gap, mostly an edge of absorption, by 0.7 eV on average, and was usually too wide.", "Coordinates of k are in the reciprocal axes of the conventional cell.", "The remaining notes are on the crystal's structure and ground state.", "In our tests on five chlorides and bromides, the gap in r²SCAN with a U was up to 1.5 eV too narrow. We have tested no fluoride, whose gap may be several eV too narrow.", "r²SCAN+U can choose the wrong magnetic order, or give one to a crystal that really has none."], "caution": "The crystal's structure or ground state is in some doubt; see the notes after the results.", "structure": {"cell": {"a": 5.233, "c": 9.73}, "sites": [["Mg", "2c", "1/3", "2/3", 0.25], ["Hg", "2b", 0, 0, 0], ["Ni", "2d", "2/3", "1/3", 0.25], ["F", "12i", 0.0028, 0.3607, 0.1398]], "relaxed_in": "r²SCAN+U (U = 2.4 eV on Ni)", "starting_structure": "a calculated one from the Alexandria database"}, "values": {"refractive_index_at_long_wavelengths": 1.57, "electronic_permittivity": 2.46, "refractive_index_at_589_nm": 1.59, "refractive_index_at_589_nm_by_polarisation": {"across c": 1.59, "along c": 1.58}, "birefringence_at_long_wavelengths": 0.005, "birefringence_at_589_nm": 0.005, "abbe_number": 42, "onset_of_direct_absorption_at_1_per_μm_eV": 4.71, "onset_above_band_gap_eV": 0.74, "onset_of_direct_absorption_at_10_per_μm_eV": 5.3, "direct_absorption_at_589_nm_per_μm": 0, "efficiency_of_an_ideal_solar_cell_0.5_μm_thick_by_direct_absorption_percent": 0.0}, "ground_state": {"method": "r²SCAN+U", "program": "dft", "energy_above_hull_meV_per_atom": 29, "magnetic_order": "antiferromagnetic", "kind_of_order_is_decided_in_this_method": false}, "notes_on_the_results": {"notes": ["Every transition is moved up by 1.02 eV, which makes the least direct gap 4.02 eV, as in HSE06. The band gap in HSE06 is 3.98 eV, and without phonons nothing is absorbed between the two.", "The transition across r²SCAN+U's least direct gap, at a point near k = (0, 0, 0.07), is weak: its Kane energy 2|p|²/m is 0.02 eV, as a mean over polarisations (0.03 across c and 0.00 along c). That is summed over the 2 transitions within about 0.03 eV of the lowest. The first transition at that point whose mean Kane energy is 1 eV or more lies 1.63 eV higher.", "Direct absorption that is under 1 per μm, but can still matter in a thick piece, begins at the least direct gap of 4.02 eV.", "Some polarisation reaches 1 per μm at 4.66 eV, and at 4.87 eV all of them do, a spread of 0.21 eV. By axis, it is first reached at 4.66 eV across c and 4.87 eV along c.", "Up to 11 eV, the mean ε₂, smoothed by 0.1 eV, has peaks of 1.0 at 5.5 eV, 1.8 at 7.8 eV and 1.2 at 9.4 eV.", "The remaining notes are on the crystal's structure and ground state.", "The magnetic order is undecided, since the lowest states are too close to rank with confidence.", "The gap depends on the order: in r²SCAN+U and on the same k-points, another state, with a net moment of 2.0 μB per formula unit, has a gap that is 0.09 eV narrower."]}, "run_times": {"this_property": ["HSE06 single point with band energies (18 atoms, 48 k-points, bands at 4 k-points, spin-polarised): 65 s on 16 vCPUs (Intel Xeon).", "r²SCAN+U single point with independent-particle optics (18 atoms, 196 k-points, 152 bands, k·p interpolation between the k-points, spin-polarised): 95 s on 16 vCPUs (Intel Xeon).", "r²SCAN+U single point with independent-particle optics (18 atoms, 196 k-points, 1 k-point for the optics, 38 empty bands, spin-polarised): 45 s on 16 vCPUs (Intel Xeon).", "Together these used 55 vCPU-minutes."]}}